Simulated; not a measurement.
{"formula": "Bi2Te3", "space_group": "R-3m", "property": "point defect", "of": {"defect": "Te on Bi's site"}, "method": {"name": "HSE06 supercell at one k-point, with the atoms relaxed from where r²SCAN+rVV10 left them after a search in PBEsol, and corrected for its size, with r²SCAN+rVV10's changes of energy in a larger supercell of 95 atoms", "program": "VASP 6.6.1, with our DFT code for the band gap and the permittivities, and pydefect 0.10.1 for the correction", "known_error": "This sort of defect wasn't checked systematically, but donors' levels deeper than 0.1 eV were 0.3 eV from measured ones on average, and anion vacancies' 0.5 eV; those tests had no larger supercell and no relaxation in the hybrid."}, "notes": ["Charges from +1 to −1 were calculated, in a supercell of 50 atoms whose images lie 11.6 Å apart. There, at one mean-value k-point, away from Γ, VASP relaxed 13 defect structures with PBEsol, and then, with r²SCAN+rVV10, the best at each charge that the defect held. A relaxation stops, often at its first step in the second functional, once it is predicted to gain under 4 meV more in the first or 8 meV in the second, and that gain is counted. One that runs out of steps may have up to 50 meV left. The size correction (after Kumagai and Oba) uses a static permittivity of 23 to 101 by axis.", "The remaining notes are on the crystal's structure and ground state.", "The ground state's two gaps alone don't show whether spin–orbit coupling has inverted the bands.", "Without spin–orbit coupling, the gap in r²SCAN+rVV10 of a compound of Pb, Bi or Po can be far wider than the real one, as it is in PbTe and Bi₂Te₃.", "With spin–orbit coupling a gap in r²SCAN+rVV10 is usually too narrow, unless the bands are inverted, so it needn't be nearer the real one than the gap without."], "caution": "Some of these results are doubtful; see the notes after them.", "values": {"host_band_gap_eV": 0.87, "stable_charges": [1, -1], "transition_levels": [{"charges": "+1/-1", "above_valence_band_eV": 0.54, "below_conduction_band_eV": 0.32}]}, "structure": {"cell": {"a": 4.393, "c": 31.468}, "sites": [["Bi", "6c", 0, 0, 0.3982], ["Te", "3a", 0, 0, 0], ["Te", "6c", 0, 0, 0.2141]], "relaxed_in": "r²SCAN+rVV10", "starting_structure": "a measured one from the Crystallography Open Database"}, "ground_state": {"method": "r²SCAN+rVV10", "program": "our DFT code", "energy_above_hull_meV_per_atom": 0, "magnetic_order": "none"}, "notes_on_the_results": {"notes": ["VASP then relaxed the perfect cell and three of the defect's structures in HSE06, on the same lattice but without dispersion forces. The perfect cell's atoms moved by up to 0.04 Å, which gained 0.05 eV, and the defect's structures were given the same moves beforehand. The valence-band top is the perfect cell's highest level, moved by r²SCAN's step from its k-point to the true top. The gap of 0.87 eV is HSE06's by our DFT code on r²SCAN's structure, plus the 0.01 eV by which relaxing widened it at the cell's k-point. These values leave out spin–orbit coupling, which narrows the ground state's gap by 0.63 eV.", "With r²SCAN+rVV10, VASP also relaxed the states that are stable or nearly so in a larger supercell, of 95 atoms whose images lie 15.2 Å apart, and corrected them likewise. That changed their energies by +0.01 eV at +1, +0.06 eV at 0 and −0.05 eV at −1. HSE06 wasn't run in that cell, and its energies at those charges are given the same changes.", "As the Fermi level rises through the gap, the defect's charge goes from +1 to −1. (+1/−1) lies 0.54 eV above the valence-band top and 0.32 eV below the conduction-band bottom. It takes more than one electron at once (negative U), and there the charge 0 lies 0.20 eV higher.", "Counting from the valence-band top, the study from r²SCAN+rVV10's energies, in HSE06's gap of 0.86 eV on r²SCAN's structure, has (+1/−1) at 0.53 eV.", "At a charge of +1, it has 6 Te at 2.91 to 3.16 Å, where Bi had 6 Te at 3.05 to 3.24 Å. At a charge of −1, it has 3 Te at 2.86 to 2.93 Å, where Bi had 6 Te at 3.05 to 3.24 Å, and lies 1.5 Å off the site.", "The defect's own relaxation in HSE06 gained 0.01 eV at +1, 0.02 eV at 0 and 0.02 eV at −1.", "The following capture's numbers are only for information, and aren't settled, since one of its two states isn't counted as stable. At a charge of 0 the defect can capture an electron from the conduction-band bottom, which frees 0.53 eV. The atoms then move, by 19.4 amu^½ Å in mass-weighted distance, and give 0.41 eV to phonons, so the emission peaks at 0.12 eV. Of that relaxation, 0.04 eV is the correction for the cell's size, mostly for the ions' polarisation beyond it. The motion and its forces are only those within the cell. By the forces that set off that motion, the phonons' mean energy is 8 meV, and so the Huang–Rhys factor is 53. That makes the band 0.13 eV wide at half its height in the cold, and 0.34 eV at 300 K. The two states' parabolas cross 0.01 eV up, which is the classical barrier to capture without light. Any error in HSE06's gap passes into these energies. This capture is at the level (0/−1), 0.34 eV above the valence-band top and 0.53 eV below the conduction-band bottom. That isn't among the levels above, since the state at a charge of 0 misses being stable by 0.20 eV where it comes nearest. In that state, with one unpaired electron and 62% of the atoms' spin on two Te, it has 6 Te at 2.87 to 3.32 Å, where Bi had 6 Te at 3.05 to 3.24 Å.", "Places off the site weren't searched at a charge of +1, and so small an ion may lie lower at one. Only the nearest neighbours are listed, so longer bonds may be left out.", "The remaining notes are on the crystal's structure and ground state.", "Learned potentials relaxed some other structures of this formula and put them higher, and DFT didn't calculate them, so one may still be lower."]}, "run_times": {"this_property": ["Our DFT code, r²SCAN single point, 2 runs (5 atoms): 4 s (64 k-points) and 5 s (338 k-points) on 4 vCPUs (AMD EPYC).", "Our DFT code, r²SCAN single point with band energies, 3 runs (5 atoms): from 5 s (144 k-points, bands at 23 k-points) to 10 s (144 k-points, bands at 94 k-points) on 4 vCPUs (AMD EPYC), summing to 21 s.", "Our DFT code, HSE06 single point with band energies (5 atoms, 100 k-points, bands at 6 k-points): 66 s on 16 vCPUs (AMD EPYC).", "Our DFT code, r²SCAN DFPT Γ-point phonons, permittivity and Born charges with their ground state (5 atoms, 338 k-points, 3,136-point k-mesh for the density and further k-points of its own for the field's response): 84 s on 16 vCPUs (AMD EPYC).", "pydefect, finite-size charge corrections, 17 runs: 2 to 3 s each on 4 vCPUs, summing to 37 s.", "Its runs, timed or not, include those on the perfect crystal, and the semilocal search for the defect's structures."]}}